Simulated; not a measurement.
{"formula": "Sr2Ag(BO3)2", "space_group": "C2/m", "property": "a calculation that gave no result", "of": {"calculation": "a fit to the energies of spin orders", "settings": {"transition": "Néel"}}, "method": {"name": "a fit to the energies of spin orders, for the crystal as relaxed in r²SCAN", "program": "The DFT code for the ground state"}, "notes": ["The remaining notes are on the crystal's structure and ground state.", "r²SCAN can choose the wrong magnetic order, or give one to a crystal that really has none."], "caution": "The crystal's structure or ground state is in some doubt; see the notes after the results.", "structure": {"cell": {"a": 9.93, "b": 5.082, "c": 6.097, "beta": 115.68}, "sites": [["Ag", "2a", 0, 0, 0], ["Sr", "4i", 0.1996, 0, 0.7], ["B", "4i", 0.4793, 0, 0.2474], ["O", "4i", 0.3291, 0, 0.1569], ["O", "8j", 0.0641, 0.27, 0.2985]], "relaxed_in": "r²SCAN", "starting_structure": "a calculated one, made by putting other elements into a structure from the Materials Project or the Crystallography Open Database and relaxing it with the learned potential PET-OMat"}, "ground_state": {"method": "r²SCAN", "program": "dft", "energy_above_hull_meV_per_atom": 13, "magnetic_order": "antiferromagnetic"}, "notes_on_the_results": {"notes": ["The calculation in r²SCAN gave no ordering temperature. The couplings were to be fitted to the energies of collinear orders. 10 runs were made, in cells of up to 22 atoms, of which 8 are left out, for moments that changed their sizes or directions. The k-meshes have 72 to 80 points. That leaves too few to fix the couplings, so there are no values. Spins that turn over or change size with their order don't follow a Heisenberg model.", "The remaining notes are on the crystal's structure and ground state.", "Without a U, the gap in r²SCAN of a compound with moments on an open d shell can be several times too narrow."]}, "run_times": {"this_calculation": ["r²SCAN single point, 18 runs (22 atoms, spin-polarised): from 7 s to 18 s (both of those: 72 k-points) on 16 vCPUs (AMD EPYC), summing to 3.5 min."]}}